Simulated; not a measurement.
{"formula": "RbCaGaF6", "space_group": "Imma", "property": "orbital make-up of the electronic states", "method": {"name": "r²SCAN, with Löwdin's projections of the states", "program": "our DFT code", "known_error": "In our tests on 61 crystals, our DFT code and VASP agreed within 0.05 eV on a centre and 1 point on a share nine times in ten, but another choice of orbitals often changes a share by 10 to 60% of itself, and typically moves a centre by 0.1 eV, or by 0.3 for an early metal's d and 0.7 for a metal's p."}, "notes": ["Our DFT code projects the states on free atoms' orbitals, made orthogonal by Löwdin's method, and our own script averages over energy, so counts and shares are approximate.", "A shell's centre is the mean energy of the middle 80% of its filled states, over all its element's atoms, and its marks are the means around their 10% and 90% points. Its count includes its share of the bonds, so a formally empty shell has one too.", "What a shell has below the lowest energy that is counted, as in the 2s bands of N, O and F, is left out, so its count can be short.", "Energies are from the valence-band top, and states are counted down to −12 eV, or −17 for Rb 4p and Ga 4s. A shell may have gaps between its marks, so its centre is a mean and needn't be a level. Weight in a distant band can pull a mark far out, and the centre too.", "The shares of the highest filled and the lowest empty state are means over any states that are degenerate with them. Those within 0.3 eV can differ, since a flatter band nearby can outweigh that state.", "The empty d shell of Ca is projected on for the shares, and not for the counts.", "The d shell of Ca is wide enough to take in part of the neighbours' states, so its weight in the filled states can be too high.", "These states are calculated without spin–orbit coupling, which would split Rb 4p.", "The remaining notes are on the crystal's structure and ground state.", "The gap of a halide in r²SCAN is typically 25 to 35% too narrow, by our tests."], "caution": "Some of these results are doubtful; see the notes after them.", "values": {"filled_shells": {"Rb 4p": {"electrons_per_atom": 6.0, "centre_eV": -6.46, "lower_mark_eV": -6.5, "upper_mark_eV": -6.3}, "Ga 4s": {"electrons_per_atom": 0.4, "centre_eV": -5.05, "lower_mark_eV": -5.8, "upper_mark_eV": -2.9}, "Ga 4p": {"electrons_per_atom": 0.6, "centre_eV": -3.04, "lower_mark_eV": -5.1, "upper_mark_eV": -1.5}, "F 2p": {"electrons_per_atom": 5.7, "centre_eV": -1.3, "lower_mark_eV": -3.6, "upper_mark_eV": -0.3}}, "shares_within_0.3_eV_of_the_valence_band_top_percent": {"F 2p": 98, "the rest": 1}, "shares_within_0.3_eV_of_the_conduction_band_bottom_percent": {"Ga 4s": 22, "F 2p": 7, "Ca 3d": 1, "Ga 4p": 1, "the rest": 70}, "shares_of_the_highest_filled_state_percent": {"F 2p": 98, "the rest": 2}, "shares_of_the_lowest_empty_state_percent": {"Ga 4s": 20, "F 2p": 6, "Ca 3d": 1, "the rest": 73}}, "structure": {"cell": {"a": 7.373, "b": 7.576, "c": 9.97}, "sites": [["Rb", "4e", 0, 0.25, 0.5989], ["Ca", "4a", 0, 0, 0], ["Ga", "4c", 0.25, 0.25, 0.25], ["F", "4e", 0, 0.25, 0.197], ["F", "4e", 0, 0.25, 0.8891], ["F", "16j", 0.2261, 0.0758, 0.3813]], "relaxed_in": "r²SCAN", "starting_structure": "a calculated one from the Alexandria database"}, "ground_state": {"method": "r²SCAN", "program": "our DFT code", "energy_above_hull_meV_per_atom": 28, "magnetic_order": "none"}, "notes_on_the_results": {"notes": ["The highest energy at which Rb 4p holds most of the states is −6.32 eV, and the next band begins 0.55 eV above that.", "The rest of the states lies in shells that aren't named, such as most elements' outer s, or in no orbital, as between the atoms. At the conduction-band bottom it is so large that the named shells are a poor description. Most metals' empty p shells aren't projected on, so their neighbours' counts and shares take in part of that weight."]}, "run_times": {"this_property": ["Our DFT code, r²SCAN single point with density of states, 2 runs (18 atoms, 5×5×5 k-mesh, 11×11×11 k-mesh for the density of states): 46 to 52 s each on 16 vCPUs (Intel Xeon).", "Of these, the runs added for the analysis of the shells (methods run: r²SCAN) used 12 vCPU-minutes.", "Of these, the runs added for the analysis of the band edges (methods run: r²SCAN) used 14 vCPU-minutes.", "A calculation may also rest on runs that weren't added for it."]}}